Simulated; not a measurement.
{"formula": "Y2OTe2", "space_group": "C2/m", "property": "refractive index and optical absorption", "method": {"name": "r²SCAN+rVV10 by independent particles, moved to HSE06's gap, without excitons, local fields, phonons or spin–orbit coupling", "program": "dft", "known_error": "In our tests on 54 crystals with direct gaps over 1.2 eV, it missed the refractive index measured below the gap by 3% on average, while Abbe numbers were about a quarter too high, and absorption near the edge was often only half the measured."}, "notes": ["If p, d or f levels of Te form a band edge, spin–orbit coupling mixes them, which can brighten a weak or forbidden transition, though not one that parity forbids, and can shrink the spread between polarisations.", "Coordinates of k are in the reciprocal axes of the conventional cell.", "The remaining notes are on the crystal's structure and ground state.", "With spin–orbit coupling a gap in r²SCAN+rVV10 is usually too narrow, so it needn't be nearer the real one than the gap without."], "caution": "Some of these results are doubtful; see the notes after them.", "structure": {"cell": {"a": 13.166, "b": 3.944, "c": 11.267, "beta": 123.5}, "sites": [["Y", "4i", 0.0279, 0, 0.1724], ["Y", "4i", 0.1864, 0, 0.5724], ["O", "4i", 0.2117, 0, 0.3872], ["Te", "4i", 0.335, 0, 0.9106], ["Te", "4i", 0.4707, 0, 0.3326]], "relaxed_in": "r²SCAN+rVV10", "starting_structure": "a calculated one from the Alexandria database"}, "values": {"refractive_index_at_long_wavelengths": 3.12, "electronic_permittivity": 9.73, "refractive_index_at_589_nm": 3.1, "refractive_index_at_589_nm_by_polarisation": {"along b": 2.87, "at 5° from c": 3.13, "nearly perpendicular to the bc plane": 3.34}, "birefringence_at_long_wavelengths": 0.381, "birefringence_at_589_nm": 0.474, "abbe_number": null, "onset_of_direct_absorption_at_1_per_μm_eV": 1.03, "onset_above_band_gap_eV": 0.23, "onset_of_direct_absorption_at_10_per_μm_eV": 1.4, "direct_absorption_at_589_nm_per_μm": 13, "efficiency_of_an_ideal_solar_cell_0.5_μm_thick_by_direct_absorption_percent": 21.7}, "ground_state": {"method": "r²SCAN+rVV10", "program": "dft", "energy_above_hull_meV_per_atom": 102, "magnetic_order": "none"}, "notes_on_the_results": {"notes": ["Every transition is moved up by 0.31 eV, which makes the least direct gap 0.98 eV, as in HSE06. The band gap in HSE06 is 0.79 eV, and without phonons nothing is absorbed between the two.", "The transition across r²SCAN+rVV10's least direct gap, at a point near k = (0.31, 0, 0), is weak: its Kane energy 2|p|²/m is 0.03 eV, as a mean over polarisations. The first transition at that point whose mean Kane energy is 1 eV or more lies 0.41 eV higher.", "Some polarisation reaches 1 per μm at 0.99 eV, and at 1.80 eV all of them do, a spread of 0.81 eV. The first polarisation lies along c and the last nearly perpendicular to the bc plane, 87° apart.", "Up to 8 eV, the mean ε₂, smoothed by 0.1 eV, has peaks of 4.2 at 1.5 eV and 12 at 5.1 eV.", "Light of 589 nm lies above the direct gap, so the index there is the real part of a complex one, which we haven't tested and which can change fast with the wavelength. The mean index doesn't rise from 656 nm to 486, where it is 3.16 and 3.14, so it has no Abbe number.", "Sunlight (AM1.5G) offers 55.0 mA/cm² above the band gap of 0.79 eV, of which a film 500 nm thick on a mirror, with no reflection at its front, absorbs 46.7 by direct transitions. With only the radiative loss of a perfect absorber with that gap, a film's efficiency would be 21.7%.", "Spin–orbit coupling, which is left out, narrows the least direct gap by 0.08 eV, and may move the onsets by as much.", "The onsets share the error of HSE06's gap. In our tests on 27 semiconductors to which it gave under 1 eV, HSE06 missed the measured gap by 0.2 eV on average.", "The remaining notes are on the crystal's structure and ground state.", "In r²SCAN+rVV10, a gap as narrow as this crystal's is often half the real one, or less."]}, "run_times": {"this_property": ["HSE06 single point with band energies (10 atoms, 81 k-points, bands at 7 k-points): 26 s on 16 vCPUs (AMD EPYC).", "r²SCAN+rVV10 single point with independent-particle optics (10 atoms, 144 k-points, 126 bands, k·p interpolation between the k-points): 88 s on 4 vCPUs (AMD EPYC).", "r²SCAN+rVV10 single point with independent-particle optics (10 atoms, 144 k-points, 1 k-point for the optics, 36 empty bands): 42 s on 4 vCPUs (AMD EPYC).", "Together these used 16 vCPU-minutes."]}}